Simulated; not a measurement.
{"formula": "Sr3Ga2Ge3", "space_group": "Cmcm", "property": "optical response and colour of a metal", "method": {"name": "r²SCAN", "program": "dft", "known_error": "In our tests on 21 metals, its reflectance near 633 nm missed the measured one by 4 percentage points in the median, but by 19 to 28 in copper, TiN and AuAl₂, and in an earlier test by 38 in VN."}, "notes": ["The spectrum is that of independent particles, without local fields or spin–orbit coupling. The free electrons' damping isn't calculated, but taken as 0.1 eV. The transitions between bands are smeared by 0.1 eV, and their lifetimes, which would smooth peaks and dips, are left out.", "A reflectance is a flat surface's at normal incidence, and the colour is that of its mirror reflection in daylight. They and ε are means over polarisations. The film is free-standing and has that mean ε, and the sunlight is AM1.5G. The sphere is far smaller than the wavelength, and a value for a range is a mean over photon energy. The dip is the lowest clear local minimum from 390 to 750 nm, and its place is only rough.", "The lowest plasmon is taken as the first energy at which ε₁ rises through zero with an ε₂ under 2, or under 5 if that zero is sharp. The strongest peak of energy loss can lie far higher. Over 8 eV ε₁ often grazes zero, so the plasmon can be many eV wide, and another zero could have counted. Its energy hasn't been tested against measurement."], "structure": {"cell": {"a": 4.492, "b": 12.024, "c": 15.053}, "sites": [["Sr", "4c", 0, 0.1573, 0.25], ["Sr", "8f", 0, 0.4314, 0.107], ["Ga", "8f", 0, 0.2619, 0.5977], ["Ge", "4c", 0, 0.8559, 0.25], ["Ge", "8f", 0, 0.1428, 0.0471]], "relaxed_in": "r²SCAN", "starting_structure": "a calculated one from the Alexandria database"}, "values": {"unscreened_plasma_energy_of_free_electrons_eV": 1.83, "least_unscreened_plasma_energy_over_polarisations_eV": 1.31, "polarisation_of_plasmon_and_onset": "along a", "lowest_plasmon_eV": 12.39, "interband_onset_eV": null, "reflectance_percent": {"450 nm": 51, "550 nm": 47, "633 nm": 45, "650 nm": 44}, "permittivity_at_633_nm": {"ε1": 11, "ε2": 16}, "dip_in_reflectance": {"wavelength_nm": 700, "reflectance_percent": 43}, "interband_ε2": {"0.5 eV": 30, "0.75 eV": 21, "1 eV": 17, "1.25 eV": 16, "1.5 eV": 16, "2 eV": 17, "3 eV": 20, "5 eV": 6.2}, "colour_CIELAB": {"L*": 74, "a*": -1, "b*": -4, "C*": 4}, "sunlight_absorbed_by_an_opaque_piece_percent": 53, "daylight_through_a_10_nm_film_percent": 24, "width_of_hyperbolic_range_eV": 0.0, "absorption_of_a_small_sphere_in_water_um2_per_um3": {"400 to 700 nm": 10, "700 to 1350 nm": 5.0}, "mean_interband_ε2_from_800_to_2500_nm": 19}, "ground_state": {"method": "r²SCAN", "program": "dft", "energy_above_hull_meV_per_atom": 84, "magnetic_order": "none"}, "notes_on_the_results": {"notes": ["The free electrons' plasma energy is 1.83 eV (2.2 along a, 1.3 along b and 1.9 along c). The plasmon is given for light polarised along a, where the crystal conducts best. That polarisation's ε₁ first rises through zero at 0.28 eV, but with an ε₂ of 58 that is too damped to count as a plasmon. The lowest zero that is sharp, or has little loss, is the plasmon at 12.39 eV.", "Up to 8 eV, the mean ε₂ of the transitions between bands has a local peak of 20 at 2.6 eV. For light polarised along a, the ε₂ of the transitions between bands is already over 1 at 0.3 eV, the lowest energy that is looked at, so no onset is given. A clear window, in which it stays under 1 just above the plasmon, is looked for only where the plasmon lies under 5 eV.", "At 633 nm, by axis, ε is 9.1 + 16i along a, 13 + 10i along b and 12 + 22i along c. Depending on the polarisation, it reflects 45% along a, 39% along b and 50% along c, a contrast of 11 points.", "The absorption of a small sphere of it in water has no strong, clear peak between 0.5 and 5 eV, but rises to 85 μm² per μm³ by 5 eV. The sphere's plasmon needs ε₁ near −3.5 and a small ε₂.", "From 2.86 eV to 3.39 eV, ε₁ is negative for one polarisation and positive for another, and that is the widest of several such stretches. But to count as hyperbolic it has to be larger in size than ε₂ in both, and no such range is 0.05 eV wide. Within that stretch it comes nearest at 3.16 eV, where ε is −3.3 + 17i along a, 2.4 + 17i along b and −4.7 + 19i along c."]}, "run_times": {"this_property": ["r²SCAN single point with independent-particle optics (16 atoms, 180 k-points, 243 bands, k·p interpolation between the k-points): 66 s on 16 vCPUs (AMD EPYC)."]}}